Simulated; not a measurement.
{"formula": "BaNb2N4", "space_group": "Cc", "property": "band gap under pressure", "method": {"name": "r²SCAN, from cells of slightly less and more volume with the shape and atoms relaxed, at 0 K", "program": "dft", "known_error": "In our tests of r²SCAN on nine mostly stiff crystals without moments, the gap's dE/d ln V was on average 1.0 eV from the measured one and its dE/dP 7 meV per GPa, though a soft crystal's error per GPa can be many times that."}, "notes": ["The remaining notes are on the crystal's structure and ground state.", "The gap in r²SCAN is typically 20 to 30% too narrow, by our tests."], "caution": "Some of these results are doubtful; see the notes after them.", "values": {"gap_slope_with_pressure_meV_per_GPa": null, "gap_slope_with_log_volume_eV": null, "least_direct_gap_slope_with_log_volume_eV": null, "hydrostatic_bulk_modulus_GPa": 28.1}, "structure": {"cell": {"a": 8.488, "b": 13.974, "c": 6.138, "beta": 131.95}, "sites": [["Ba", "4a", 0, 0.1119, 0], ["Nb", "4a", 0.0862, 0.434, 0.7218], ["Nb", "4a", 0.2708, 0.2239, 0.7625], ["N", "4a", 0.0292, 0.2394, 0.3504], ["N", "4a", 0.197, 0.4816, 0.5495], ["N", "4a", 0.2236, 0.3169, 0.9425], ["N", "4a", 0.2859, 0.0954, 0.912]], "relaxed_in": "r²SCAN", "starting_structure": "a calculated one from the Alexandria database"}, "ground_state": {"method": "r²SCAN", "program": "dft", "energy_above_hull_meV_per_atom": 39, "band_gap_eV": 2.51, "magnetic_order": "none"}, "notes_on_the_results": {"notes": ["With 2% less and more volume (steps of 0.02 in ln V), and the shape and atoms relaxed, the pressure changes by +0.63 and −0.49 GPa, which is a bulk modulus of 28.1 GPa. Each 1% of volume changes a by −0.46%, b by 0.79% and c by 0.10%, and the angles too.", "The r²SCAN gap changes by +3 meV when squeezed and by +6 meV when stretched. Those make no single slope. The squeezed side alone gives a dE/d ln V of −0.17 eV and the stretched side 0.29, and neither counts as a result.", "The least direct gap changes by +9 meV when squeezed and by +7 meV when stretched. Those make no single slope. The squeezed side alone gives a dE/d ln V of −0.44 eV and the stretched side 0.34, and neither counts as a result.", "The remaining notes are on the crystal's structure and ground state.", "The crystal lies 39 meV per atom above another structure of this formula, one from the Materials Project in space group Pa-3."]}, "run_times": {"this_property": ["r²SCAN relaxation in a fixed cell, 9 runs (14 atoms, 144 k-points): from 19 s (3 steps) to 30 s (5 steps) on 16 vCPUs (AMD EPYC), summing to 3.6 min.", "r²SCAN single point with band energies, 3 runs (14 atoms, bands at 61 k-points): from 9 s (32 k-points) to 12 s (36 k-points) on 16 vCPUs (AMD EPYC), summing to 31 s.", "Together these used 66 vCPU-minutes."]}}